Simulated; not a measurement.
{"formula": "Y2HfAg", "space_group": "P4/mmm", "property": "electric field gradients and quadrupole couplings", "method": {"name": "r²SCAN", "program": "dft", "known_error": "In our tests on 74 crystals, 83 quadrupole couplings of various elements lay typically 10% from the measured ones, and within 25% four times in five, though small ones can be far off."}, "notes": ["The gradients are for atoms at rest. Vzz is the tensor's principal value of largest size. A coupling is the size of eQVzz/h, for the isotope's tabulated quadrupole moment Q (Stone, IAEA, INDC(NDS)-0833, 2021).", "Spin–orbit coupling is left out, which can move the gradients at and beside Hf. In our tests it moved some heavy elements' by next to nothing, and Bi's in Bi₂Se₃ by over half."], "caution": "Some of these results are doubtful; see the notes after them.", "structure": {"cell": {"a": 3.421, "c": 8.623}, "sites": [["Y", "2g", 0, 0, 0.2654], ["Hf", "1c", 0.5, 0.5, 0], ["Ag", "1d", 0.5, 0.5, 0.5]], "relaxed_in": "r²SCAN", "starting_structure": "a calculated one from the Alexandria database"}, "values": {"sites": {"Y": {"Vzz_1e21_V_per_m2": -3.61, "asymmetry": 0.0}, "Hf": {"Vzz_1e21_V_per_m2": 11.8, "asymmetry": 0.0, "Vzz_axis": "along c", "isotope": "177Hf", "quadrupole_coupling_size_MHz": 959, "highest_NQR_line_MHz": 205}, "Ag": {"Vzz_1e21_V_per_m2": -3.95, "asymmetry": 0.0}}}, "ground_state": {"method": "r²SCAN", "program": "dft", "energy_above_hull_meV_per_atom": 120, "magnetic_order": "none"}, "notes_on_the_results": {"notes": ["At Y and Ag, a coarser mesh of k-points may change the gradient by up to a quarter, or by 0.04 × 10²¹ V/m² where it is small."]}, "run_times": {"this_property": ["r²SCAN single point with electric field gradients (4 atoms, 9,522 k-points): 34 s on 16 vCPUs (Intel Xeon).", "r²SCAN single point with electric field gradients (4 atoms, 3,888 k-points): 23 s on 4 vCPUs (AMD EPYC).", "Together these used 11 vCPU-minutes."]}}